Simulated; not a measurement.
{"formula": "B6O", "space_group": "R-3m", "property": "point defect", "of": {"defect": "C on O's site"}, "method": {"name": "r²SCAN supercell at one k-point, searched from several starting structures in PBEsol, corrected for its size, and set against HSE06's band edges", "program": "VASP 6.6.1, with our DFT code for the band edges and the permittivity, and pydefect 0.10.1 for the correction", "known_error": "Twenty-four acceptors' levels were 0.26 eV from measured ones on average, and mostly too deep; formation energies were 0.5 eV off for Schottky and Frenkel pairs, nearly all in halides, and a like calculation of neutral oxygen vacancies was 0.8 eV off."}, "notes": ["Charges from 0 to −2 were calculated, in a supercell of 112 atoms whose images lie 10.3 Å apart. There, at one mean-value k-point, away from Γ, VASP relaxed eight defect structures with PBEsol, and then, with r²SCAN, the best at each charge that the defect held. A relaxation stops, often at its first step in the second functional, once it is predicted to gain under 4 meV more in the first or 8 meV in the second, and that gain is counted. One that runs out of steps may have up to 50 meV left. The size correction (after Kumagai and Oba) uses a static permittivity of 6.2 to 6.3 by axis.", "The remaining notes are on the crystal's structure and ground state.", "The gap in r²SCAN is typically 20 to 30% too narrow, by our tests."], "caution": "Some of these results are doubtful; see the notes after them.", "values": {"host_band_gap_eV": 2.81, "stable_charges": [0, -1], "further_charges_may_be_stable": true, "transition_levels": [{"charges": "0/-1", "above_valence_band_eV": 2.12, "below_conduction_band_eV": 0.68}], "formation_energy_with_fermi_level_at_valence_band_top_eV": {"0": 0.34, "-1": 2.46}, "formation_energy_with_fermi_level_in_mid_gap_eV": 0.34, "growth_for_these_energies": {"favours_the_defect": "most", "chemical_potentials_from_elements_at_0_K_eV": {"C": -0.55, "O": -5.14}, "in_equilibrium_with": ["solid B₄C from the Materials Project", "solid B₁₃C₂ from the Materials Project"]}, "unpaired_electrons": {"0": 0, "-1": 1}, "capture_of_a_carrier": {"charge_before": -1, "captures": "hole", "zero_phonon_line_eV": 2.12, "relaxation_energy_eV": 0.16, "mean_phonon_energy_meV": 90, "huang_rhys_factor": 1.8, "classical_barrier_to_nonradiative_capture_eV": 6.07, "emission_peak_if_radiative_eV": 1.96, "emission_width_at_300_K_eV": 0.29}}, "structure": {"cell": {"a": 5.372, "c": 12.28}, "sites": [["B", "18h", 0.1105, 0.8895, 0.3875], ["B", "18h", 0.1581, 0.8419, 0.1404], ["O", "6c", 0, 0, 0.1218]], "relaxed_in": "r²SCAN", "starting_structure": "a measured one from the Crystallography Open Database"}, "ground_state": {"method": "r²SCAN", "program": "our DFT code", "energy_above_hull_meV_per_atom": 0, "magnetic_order": "none"}, "notes_on_the_results": {"notes": ["Aligned by the mean electrostatic potential, HSE06's valence-band top lies 0.47 eV below r²SCAN's, and its conduction-band bottom 0.22 eV above r²SCAN's, whose gap is 2.12 eV with the supercell's settings. Unless it is said below, a deep level stays put while those edges move, so its depth changes by that edge's shift.", "At a charge of −1, with one unpaired electron and 55% of the atoms' spin on one C, it has 3 B at 1.51 Å, where O had 3 B at 1.49 Å. At a charge of 0, it has 3 B at 1.51 Å, where O had 3 B at 1.49 Å.", "At a charge of −1 the defect can capture a hole from the valence-band top, which frees 2.12 eV. The atoms then move, by 0.4 amu^½ Å in mass-weighted distance, and give 0.16 eV to phonons, so the emission peaks at 1.96 eV. Of that relaxation, 0.04 eV is the correction for the cell's size, mostly for the ions' polarisation beyond it. The motion and its forces are only those within the cell. By the forces that set off that motion, the phonons' mean energy is 90 meV, and so the Huang–Rhys factor is 1.8. That makes the band 0.28 eV wide at half its height in the cold, and 0.29 eV at 300 K. The two states' parabolas cross 6.1 eV up, which is the classical barrier to capture without light. Any error in HSE06's gap passes into these energies. Stiff modes rule the phonons' mean energy, so the Huang–Rhys factor is a lower bound. In our tests in GaN, this method's emission peaks were 0.15 to 0.9 eV too low.", "No run was made at a positive charge, since the search stops where PBEsol shows no level of the defect's own for more holes, so such a state isn't ruled out.", "With the Fermi level at the valence-band top, the formation energy is 6.81 eV at a charge of −2. By these runs that charge is never stable, and in a larger cell the defect may not keep it.", "O₂ is taken as no richer than at 1000 K and 1 bar, and all else is at 0 K. With the Fermi level less than 0.35 eV below the conduction-band bottom its energy is below zero, so it would form until it had pushed the Fermi level back.", "Only the nearest neighbours are listed, so longer bonds may be left out. HSE06 often makes so wide a gap too narrow, by a few tenths of an eV or, in the widest, by over 2 eV, so levels may lie further from one edge or both than is given, and one just inside the true gap may be missed. The edges' error also passes into the formation energies of charged states, and of those with a shallow or localised carrier."]}, "run_times": {"this_property": ["Our DFT code, r²SCAN single point (14 atoms, 108 k-points): 3 s on 4 vCPUs (AMD EPYC 9R45).", "Our DFT code, HSE06 single point with band energies (14 atoms, 108 k-points, bands at 2 k-points): 18 s on 16 vCPUs (AMD EPYC).", "Our DFT code, r²SCAN single point with band energies (14 atoms, 6×6×6 k-mesh, bands at 4 k-points): 3 s on 4 vCPUs (AMD EPYC 9R45).", "Our DFT code, r²SCAN DFPT Γ-point phonons, permittivity and Born charges with their ground state (14 atoms, 175 k-points, further k-points of its own for the field's response): 12 s on 16 vCPUs (AMD EPYC).", "pydefect, finite-size charge corrections, 8 runs: 2 to 5 s each on 4 vCPUs (AMD EPYC), summing to 21 s.", "Its runs, timed or not, include those on the perfect crystal, and any on an element, but not those behind its hull of competing phases."]}}